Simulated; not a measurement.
{"material": "ZrO2, as a (011) film at 0% biaxial strain", "series": ["ZrO2, in a cell of 32 formula units, as a film at 0% strain: the film's plane changes", "Fluorite oxides, in a cell of 32 formula units, as a (011) film at 0% strain: the host changes", "ZrO2, in a cell of 32 formula units, as a (011) film: the strain changes"], "method": "Plane-wave PAW DFT in our DFT code, with static nuclei, in a neutral periodic cell of 32 formula units, Zr32O64. Structures were searched with the learned potential PET-MAD, which also proposed the steps, and relaxed on r²SCAN+rVV10's forces at the k-point (¼, ¼, ¼). Values in r²SCAN, PBEsol and LDA are each relaxed again in that functional, on its own lattice, and HSE06's are single points on the r²SCAN+rVV10 structures. Energies, gaps and charges are taken on four k-points that include Γ, after a search for lower electronic states, which also tries spin in the main method, and in the others if the gap is narrow. A gap is between the last filled and the first empty level there, a defect's included. The smooth cutoff is centred at 570 eV, or 510 eV in HSE06. The film is a bulk cell with no surfaces, whose plane is held at this strain from the same composition's stress-free polar phase (positive is tensile). It can stretch and shear out of that plane. The polar phase's long axis is a, its polar and spacer layers alternate along b, and its polar axis is c. Space groups are those of the pure oxides. Each phase was tested for a plateau by relaxing its atoms further, towards 0.001 eV/Å, and then its cell if they moved, and any fall of over 0.5 meV per formula unit was kept. Coordinations are Hoppe's effective ones, with their weighted bond lengths. Each rival phase is clamped to the same plane, in the lowest of the orientations that fit it best. The polar phase has the film's named orientation, and is listed again in its own lowest one, which is the fair match for its rivals. Lattices are in the first one's axes. The other methods keep the main one's orientations, which needn't be their lowest, as the functionals differ in how far they favour a denser one. A phase that wasn't found may last in an orientation that fits less well. Two cells' levels are lined up by the mean electrostatic potential at their O atoms. There is no vibrational, surface or interface energy.", "known_errors": ["The checks against measurements give mean differences, for r²SCAN+rVV10 unless another method is named. Our marks were set beforehand. A value's is in brackets, and changes between compositions or stresses have to be within 50% of their size, with 80% going the right way.", "The polar phase's lattice constants, against measured ones of HfO2 with Ce, Y or Zr and of ZrO2: 0.6% off on 16 values (mark 1%). This met our marks.", "The HSE06 gap, against a film of Hf0.5Zr0.5O2: 6% too high on 1 value (mark 10%). This met our marks.", "The tetragonal phase's energy over the monoclinic's at 0 K, against the heats of that change in hot HfO2 and ZrO2: 28% too high on 2 values (mark 30%); the change is 98% off. This missed our marks.", "Whether the dopants with which one lab found a high remanent polarisation (Y, La, Sr, Ba, Nd, Sm and Er) favour polar over monoclinic HfO2, at 6.25%, more than those with a low one (Al, Ga, In, Mg, Co and Ni): 42 of 42 pairs go the right way. This met our marks. The order within either group wasn't tested.", "Which way HfO2's phases move with more Y, Sr, Ba, Mg or Ce, against experiment: 5 of 6 go the right way. This met our marks. The wrong one is Mg's.", "Other dopants weren't checked, nor the effects of vacancies or strain.", "VASP's r²SCAN+rVV10 differs by 6% on 23 energies (of 36 meV per formula unit on average).", "In undoped crystals, on 33 energies (of 47 meV per formula unit on average), the differences from the RPA are 6% for r²SCAN+rVV10, 33% for r²SCAN, 13% for PBEsol, 35% for LDA and 50% for HSE06.", "A doped cell's stress-free phases are searched twice, the second time harder. So a lower form may remain.", "Another quasi-random arrangement of the dopants changed 84 energies between phases by 24% on average, and 28 meV per formula unit at most."], "energy_over_the_polar_phase_meV_per_formula_unit": {"monoclinic (P2₁/c)": {"r²SCAN+rVV10": 65.3, "r²SCAN": 49.4, "PBEsol": 51.5, "LDA": 71.3, "HSE06": 39.9, "methods_agree_on_the_sign": "yes"}, "antipolar orthorhombic (Pbca)": {"r²SCAN+rVV10": -13.4, "r²SCAN": -9.3, "PBEsol": -10.8, "LDA": -12.9, "HSE06": -6.5, "methods_agree_on_the_sign": "yes"}, "tetragonal (P4₂/nmc)": {"r²SCAN+rVV10": 32.1, "r²SCAN": 34.1, "PBEsol": 32.7, "LDA": 22.7, "HSE06": 36.9, "methods_agree_on_the_sign": "yes"}, "best-oriented polar": {"r²SCAN+rVV10": 0.0, "r²SCAN": 0.0, "PBEsol": 0.0, "LDA": 0.0, "HSE06": 0.0, "methods_agree_on_the_sign": "too close to tell"}}, "lowest_of_these": {"r²SCAN+rVV10": "antipolar", "r²SCAN": "antipolar", "PBEsol": "antipolar", "LDA": "antipolar", "HSE06": "antipolar"}, "changes": {"from": "ZrO2, stress-free", "the monoclinic (P2₁/c) phase's energy over that of the polar phase in the film's named orientation, in meV per formula unit": {"r²SCAN+rVV10": 99.5, "r²SCAN": 99.8, "PBEsol": 104.2, "LDA": 110.8, "HSE06": 102.6, "methods_agree_on_the_sign": "yes"}, "the antipolar orthorhombic (Pbca) phase's energy over that of the polar phase in the film's named orientation, in meV per formula unit": {"r²SCAN+rVV10": 0.4, "r²SCAN": 0.7, "PBEsol": 0.4, "LDA": 0.3, "HSE06": 0.9, "methods_agree_on_the_sign": "too close to tell"}, "the tetragonal (P4₂/nmc) phase's energy over that of the polar phase in the film's named orientation, in meV per formula unit": {"r²SCAN+rVV10": 5.3, "r²SCAN": 3.7, "PBEsol": 6.7, "LDA": 12.6, "HSE06": 5.2, "methods_agree_on_the_sign": "yes"}, "the polar phase's gap, in eV": {"r²SCAN+rVV10": 0.0, "r²SCAN": 0.0, "PBEsol": 0.0, "LDA": 0.0, "HSE06": 0.0, "methods_agree_on_the_sign": "too close to tell"}, "the polar phase's last filled and first empty levels, in eV": {"HSE06": [0.0, 0.0]}}, "phases": {"polar orthorhombic (Pca2₁)": {"search": "PET-MAD relaxed 1 start, of which 1 kept this phase, and r²SCAN+rVV10 refined 1.", "r²SCAN+rVV10": {"a_b_c_A": [5.271, 5.061, 5.083], "volume_per_cation_site_A3": 33.9, "by_element": {"Zr": {"coordination": 6.8, "bond_A": 2.147, "bader_charge_e": 2.69}, "O": {"coordination": 3.4, "bond_A": 2.145, "bader_charge_e": -1.35}}, "mean_anion_shifts_from_fluorite_A": {"tetragonal_along_a": 0.358, "polar_along_c": 0.288, "antipolar_along_c": 0.281}, "mean_stress_in_the_plane_GPa": -0.1}, "r²SCAN": {"a_b_c_A": [5.286, 5.071, 5.097]}, "PBEsol": {"a_b_c_A": [5.257, 5.05, 5.07]}, "LDA": {"a_b_c_A": [5.213, 5.016, 5.03]}, "gap_eV": {"r²SCAN+rVV10": 4.4, "r²SCAN": 4.4, "PBEsol": 3.87, "LDA": 3.9, "HSE06": 5.52}}, "monoclinic (P2₁/c)": {"search": "PET-MAD relaxed 2 starts, of which 2 kept this phase, and r²SCAN+rVV10 refined 2.", "r²SCAN+rVV10": {"a_b_c_A": [5.271, 5.116, 5.417], "angles_deg": [85.8, 90.0, 90.0], "volume_per_cation_site_A3": 36.42, "by_element": {"Zr": {"coordination": 6.3, "bond_A": 2.149, "bader_charge_e": 2.69}, "O": {"coordination": 3.2, "bond_A": 2.152, "bader_charge_e": -1.34}}, "mean_stress_in_the_plane_GPa": 10.1}, "r²SCAN": {"a_b_c_A": [5.286, 5.127, 5.435], "angles_deg": [85.8, 90.0, 90.0]}, "PBEsol": {"a_b_c_A": [5.257, 5.107, 5.405], "angles_deg": [85.8, 90.0, 90.0]}, "LDA": {"a_b_c_A": [5.213, 5.075, 5.356], "angles_deg": [85.8, 90.0, 90.0]}, "gap_eV": {"r²SCAN+rVV10": 4.45, "r²SCAN": 4.47, "PBEsol": 3.9, "LDA": 3.89, "HSE06": 5.52}, "last_filled_and_first_empty_levels'_shifts_from_the_polar_phase_eV": {"HSE06": [-0.12, -0.12]}}, "antipolar orthorhombic (Pbca)": {"search": "PET-MAD relaxed 2 starts, of which 2 kept this phase, and r²SCAN+rVV10 refined 2.", "r²SCAN+rVV10": {"a_b_c_A": [5.271, 5.033, 5.086], "angles_deg": [90.3, 90.0, 90.0], "volume_per_cation_site_A3": 33.73, "by_element": {"Zr": {"coordination": 6.8, "bond_A": 2.151, "bader_charge_e": 2.69}, "O": {"coordination": 3.5, "bond_A": 2.149, "bader_charge_e": -1.35}}, "mean_stress_in_the_plane_GPa": 0.9}, "r²SCAN": {"a_b_c_A": [5.286, 5.044, 5.099], "angles_deg": [90.3, 90.0, 90.0]}, "PBEsol": {"a_b_c_A": [5.257, 5.023, 5.074], "angles_deg": [90.3, 90.0, 90.0]}, "LDA": {"a_b_c_A": [5.213, 4.99, 5.034], "angles_deg": [90.3, 90.0, 90.0]}, "gap_eV": {"r²SCAN+rVV10": 4.36, "r²SCAN": 4.34, "PBEsol": 3.81, "LDA": 3.84, "HSE06": 5.48}, "last_filled_and_first_empty_levels'_shifts_from_the_polar_phase_eV": {"HSE06": [-0.13, -0.16]}}, "tetragonal (P4₂/nmc)": {"search": "PET-MAD relaxed 1 start, of which 1 kept this phase, and r²SCAN+rVV10 refined 1.", "r²SCAN+rVV10": {"a_b_c_A": [5.271, 5.074, 5.074], "volume_per_cation_site_A3": 33.92, "by_element": {"Zr": {"coordination": 6.4, "bond_A": 2.149, "bader_charge_e": 2.69}, "O": {"coordination": 3.2, "bond_A": 2.149, "bader_charge_e": -1.35}}, "mean_stress_in_the_plane_GPa": 1.8}, "r²SCAN": {"a_b_c_A": [5.286, 5.086, 5.086]}, "PBEsol": {"a_b_c_A": [5.257, 5.061, 5.061]}, "LDA": {"a_b_c_A": [5.213, 5.021, 5.021]}, "gap_eV": {"r²SCAN+rVV10": 4.65, "r²SCAN": 4.65, "PBEsol": 4.07, "LDA": 4.08, "HSE06": 5.75}, "last_filled_and_first_empty_levels'_shifts_from_the_polar_phase_eV": {"HSE06": [-0.19, 0.04]}}, "best-oriented polar": {"search": "PET-MAD relaxed 2 starts, of which 2 kept this phase, and r²SCAN+rVV10 refined 2.", "r²SCAN+rVV10": {"a_b_c_A": [5.271, 5.061, 5.083], "volume_per_cation_site_A3": 33.9, "by_element": {"Zr": {"coordination": 6.8, "bond_A": 2.147, "bader_charge_e": 2.69}, "O": {"coordination": 3.4, "bond_A": 2.145, "bader_charge_e": -1.35}}, "mean_stress_in_the_plane_GPa": -0.1}, "r²SCAN": {"a_b_c_A": [5.286, 5.071, 5.097]}, "PBEsol": {"a_b_c_A": [5.257, 5.05, 5.07]}, "LDA": {"a_b_c_A": [5.213, 5.016, 5.03]}, "gap_eV": {"r²SCAN+rVV10": 4.4, "r²SCAN": 4.4, "PBEsol": 3.87, "LDA": 3.9, "HSE06": 5.52}, "last_filled_and_first_empty_levels'_shifts_from_the_polar_phase_eV": {"HSE06": [0.0, 0.0]}}, "non-polar orthorhombic (Pbcn)": {"not_found": "It wasn't found without stress, so it wasn't tried as a film."}}, "r²SCAN+rVV10_structure_of_the_polar_phase": {"cell_A": [[10.541, 0.0, 0.0], [0.0, 10.122, 0.0], [0.0, 0.0, 10.166]], "fractional_positions": {"Zr": "0.0153 0.0085 0.0000; 0.0153 0.0085 0.5000; 0.9847 0.2415 0.2500; 0.9847 0.2415 0.7500; 0.0153 0.5085 0.0000; 0.0153 0.5085 0.5000; 0.9847 0.7415 0.2500; 0.9847 0.7415 0.7500; 0.2346 0.0085 0.2500; 0.2346 0.0085 0.7500; 0.2654 0.2415 0.0000; 0.2654 0.2415 0.5000; 0.2346 0.5085 0.2500; 0.2346 0.5085 0.7500; 0.2654 0.7415 0.0000; 0.2654 0.7415 0.5000; 0.5153 0.0085 0.0000; 0.5153 0.0085 0.5000; 0.4847 0.2415 0.2500; 0.4847 0.2415 0.7500; 0.5153 0.5085 0.0000; 0.5153 0.5085 0.5000; 0.4847 0.7415 0.2500; 0.4847 0.7415 0.7500; 0.7346 0.0085 0.2500; 0.7346 0.0085 0.7500; 0.7654 0.2415 0.0000; 0.7654 0.2415 0.5000; 0.7346 0.5085 0.2500; 0.7346 0.5085 0.7500; 0.7654 0.7415 0.0000; 0.7654 0.7415 0.5000", "O": "0.1341 0.1440 0.1257; 0.1159 0.1440 0.3757; 0.1341 0.1440 0.6257; 0.1159 0.1440 0.8757; 0.0662 0.4101 0.1810; 0.1837 0.4101 0.4310; 0.0662 0.4101 0.6810; 0.1837 0.4101 0.9310; 0.1341 0.6440 0.1257; 0.1159 0.6440 0.3757; 0.1341 0.6440 0.6257; 0.1159 0.6440 0.8757; 0.0662 0.9101 0.1810; 0.1837 0.9101 0.4310; 0.0662 0.9101 0.6810; 0.1837 0.9101 0.9310; 0.3840 0.1060 0.1257; 0.3659 0.1060 0.3757; 0.3840 0.1060 0.6257; 0.3659 0.1060 0.8757; 0.3163 0.3399 0.1810; 0.4338 0.3399 0.4309; 0.3163 0.3399 0.6810; 0.4338 0.3399 0.9309; 0.3840 0.6060 0.1257; 0.3659 0.6060 0.3757; 0.3840 0.6060 0.6257; 0.3659 0.6060 0.8757; 0.3163 0.8399 0.1810; 0.4338 0.8399 0.4309; 0.3163 0.8399 0.6810; 0.4338 0.8399 0.9309; 0.6341 0.1440 0.1257; 0.6159 0.1440 0.3757; 0.6341 0.1440 0.6257; 0.6159 0.1440 0.8757; 0.5662 0.4101 0.1810; 0.6837 0.4101 0.4310; 0.5662 0.4101 0.6810; 0.6837 0.4101 0.9310; 0.6341 0.6440 0.1257; 0.6159 0.6440 0.3757; 0.6341 0.6440 0.6257; 0.6159 0.6440 0.8757; 0.5662 0.9101 0.1810; 0.6837 0.9101 0.4310; 0.5662 0.9101 0.6810; 0.6837 0.9101 0.9310; 0.8840 0.1060 0.1257; 0.8659 0.1060 0.3757; 0.8840 0.1060 0.6257; 0.8659 0.1060 0.8757; 0.8163 0.3399 0.1810; 0.9338 0.3399 0.4309; 0.8163 0.3399 0.6810; 0.9338 0.3399 0.9309; 0.8840 0.6060 0.1257; 0.8659 0.6060 0.3757; 0.8840 0.6060 0.6257; 0.8659 0.6060 0.8757; 0.8163 0.8399 0.1810; 0.9338 0.8399 0.4309; 0.8163 0.8399 0.6810; 0.9338 0.8399 0.9309"}}, "run_times": ["one phase's search with PET-MAD, and its r²SCAN+rVV10 relaxations in our DFT code, 5 runs (96 atoms): 53 to 155 s each on 4 vCPUs (AMD EPYC).", "tighter r²SCAN+rVV10 relaxations of the phases in our DFT code, 6 runs (96 atoms): 43 to 64 s each on 8 vCPUs (AMD EPYC, AMD EPYC 9755).", "one phase's r²SCAN+rVV10 relaxations in our DFT code as a clamped film, with starts and steps from PET-MAD, 5 runs (96 atoms): 62 to 139 s each on 8 vCPUs (AMD EPYC, AMD EPYC 9755, Intel Xeon).", "r²SCAN+rVV10 single points in our DFT code, with a search for lower electronic states and Bader charges (96 atoms): 1,432 s on 8 vCPUs (AMD EPYC 9755).", "the phases, bands and saddle relaxed again in r²SCAN, in our DFT code, with steps from PET-MAD (96 atoms): 1,829 s on 8 vCPUs (AMD EPYC 9755).", "tighter r²SCAN relaxations of the phases in our DFT code (96 atoms): 169 s on 8 vCPUs (AMD EPYC 9755).", "r²SCAN single points in our DFT code, with a search for lower electronic states (96 atoms): 677 s on 8 vCPUs (AMD EPYC 9755).", "the phases, bands and saddle relaxed again in PBEsol, in our DFT code, with steps from PET-MAD (96 atoms): 855 s on 8 vCPUs (AMD EPYC 9755).", "tighter PBEsol relaxations of the phases in our DFT code (96 atoms): 149 s on 8 vCPUs (AMD EPYC 9755).", "PBEsol single points in our DFT code, with a search for lower electronic states (96 atoms): 206 s on 8 vCPUs (AMD EPYC 9755).", "the phases, bands and saddle relaxed again in LDA, in our DFT code, with steps from PET-MAD (96 atoms): 1,079 s on 8 vCPUs (AMD EPYC 9755).", "tighter LDA relaxations of the phases in our DFT code (96 atoms): 145 s on 8 vCPUs (AMD EPYC 9755).", "LDA single points in our DFT code, with a search for lower electronic states (96 atoms): 139 s on 8 vCPUs (AMD EPYC 9755).", "HSE06 single points in our DFT code, with a search for lower electronic states (96 atoms): 54 s on one H100."]}